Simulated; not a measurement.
{"formula": "GeAsTe", "space_group": "Pnna", "property": "lattice thermal conductivity", "of": {"temperature_K": 600}, "method": {"name": "the phonons' Boltzmann equation with three-phonon, four-phonon and isotope scattering, and wave-like tunnelling between branches, on forces from r²SCAN+rVV10", "program": "The DFT code, phono3py 4.13 and FourPhonon 1.3, with our own scripts for the force constants", "known_error": "In our test of r²SCAN+rVV10 near 300 K on 14 crystals of layers or chains, and none of molecules, it was typically a factor of 1.4 from the measured value, and mostly too high."}, "notes": ["The crystal is taken as perfectly ordered, and any mixing of its elements on one kind of site, as in a solid solution, would usually lower the conductivity, and greatly if their masses differ widely.", "The conductivity is a mean over directions, for the perfect lattice as it is at 0 K, whether or not that survives to this temperature.", "The force constants were fitted to the forces in 58 randomly displaced supercells, with Born charges found by perturbation theory with r²SCAN.", "Across weak bonds the value is the least sure: in three layered crystals, other random supercells moved it by 11 to 24%, and the ratio of the best direction to the worst by up to 37%.", "The strongest bonds set the cubic forces' share, which says little of a loosely held atom.", "The carriers' medians are weighted by the heat that each mode carries, and that of the free path needn't be the product of the other two. These medians follow whichever modes still carry the heat, so more scattering can raise them.", "The carriers' speed along a direction is only its part that way, and the figures that name no direction are of the mean.", "Branches are counted from the lowest at each wavevector.", "The phonons' mesh has 275 wavevectors, and a listed mode's share of the heat is that of all its equivalent wavevectors together. The modes nearest Γ also stand for the longer waves that the mesh misses, so their shares, and those of the lowest frequencies, depend on the mesh. The four-phonon rates are sampled at random, so the lifetime and share of a mode that is scattered mostly that way can be far off.", "Tunnelling between branches is in the conductivity, and is left out of the shares of the heat and of the medians.", "An element's sites are numbered in the order in which the structure lists them.", "Wavevectors q are in the reciprocal axes of the conventional cell.", "The values leave out spin–orbit coupling.", "The remaining notes are on the crystal's structure and ground state.", "Without spin–orbit coupling, a narrow gap in r²SCAN+rVV10 of a compound of Sb, Te, Hg or Tl can be too wide as well as too narrow."], "caution": "Some of these results are doubtful; see the notes after them.", "values": {"conductivity_W_per_m_K": 1.1, "conductivity_by_axis_W_per_m_K": {"a": 1.6, "b": 1.5, "c": 0.3}, "isotopically_pure_conductivity_W_per_m_K": 1.1, "conductivity_in_100_nm_grains_W_per_m_K": 0.86, "conductivity_by_axis_within_one_100_nm_grain_W_per_m_K": {"a": 1.2, "b": 1.1, "c": 0.23}, "frequency_below_which_heat_is_carried_in_100_nm_grains_cm-1": {"50%": 33, "90%": 95}, "percent_of_heat_by_the_lowest_three_branches_in_100_nm_grains": 41, "lattice_thermal_diffusivity_mm2_per_s": 0.8, "isochoric_heat_capacity_MJ_per_m3_K": 1.39, "heat_carriers": {"median_free_path_nm": 18, "median_speed_km_per_s": 1.5, "median_lifetime_ps": 12, "percent_of_heat_capacity_that_carries_half_the_heat": 0.92}, "heat_carriers_along_the_best_direction": {"median_speed_km_per_s": 1.3, "median_lifetime_ps": 10, "percent_of_heat_capacity_that_carries_half_the_heat": 0.67}, "heat_carriers_along_the_worst_direction": {"median_speed_km_per_s": 0.83, "median_lifetime_ps": 19, "percent_of_heat_capacity_that_carries_half_the_heat": 0.14}, "frequency_below_which_heat_is_carried_cm-1": {"50%": 27, "90%": 84}, "percent_of_heat_by_frequency_cm-1": {"0 to 20": 29, "20 to 40": 42, "40 to 60": 12, "60 to 80": 5, "80 to 100": 4, "100 to 120": 3, "over 120": 4}, "percent_of_heat_by_branch": {"1": 11, "2": 20, "3": 22, "4": 4, "5": 4, "6": 7, "7 to 72": 32}, "modes_that_carry_the_most_heat": [{"branch": 3, "at": "q = (0, 1/5, 1/5)", "equivalent_wavevectors": 4, "frequency_cm-1": 21, "speed_km_per_s": 2.9, "lifetime_ps": 36, "percent_of_heat": 4.2}, {"branch": 3, "at": "q = (1/11, 0, 0)", "equivalent_wavevectors": 2, "frequency_cm-1": 20, "speed_km_per_s": 3.3, "lifetime_ps": 48, "percent_of_heat": 4.0}, {"branch": 3, "at": "q = (0, 1/5, 0)", "equivalent_wavevectors": 2, "frequency_cm-1": 21, "speed_km_per_s": 3.0, "lifetime_ps": 48, "percent_of_heat": 3.9}, {"branch": 2, "at": "q = (1/11, 0, 1/5)", "equivalent_wavevectors": 4, "frequency_cm-1": 16, "speed_km_per_s": 2.5, "lifetime_ps": 36, "percent_of_heat": 2.9}, {"branch": 6, "at": "q = (1/11, 1/5, 1/5)", "equivalent_wavevectors": 8, "frequency_cm-1": 33, "speed_km_per_s": 2.6, "lifetime_ps": 16, "percent_of_heat": 2.5}, {"branch": 2, "at": "q = (1/11, 0, 0)", "equivalent_wavevectors": 2, "frequency_cm-1": 15, "speed_km_per_s": 2.6, "lifetime_ps": 45, "percent_of_heat": 2.3}, {"branch": 2, "at": "q = (0, 1/5, 0)", "equivalent_wavevectors": 2, "frequency_cm-1": 17, "speed_km_per_s": 2.6, "lifetime_ps": 36, "percent_of_heat": 2.1}, {"branch": 2, "at": "q = (0, 1/5, 1/5)", "equivalent_wavevectors": 4, "frequency_cm-1": 19, "speed_km_per_s": 2.5, "lifetime_ps": 24, "percent_of_heat": 2.1}], "heat_capacity_weighted_anharmonic_linewidth_percent_of_frequency": 2.2, "cubic_forces_at_classical_thermal_displacements_percent_of_harmonic": 23, "four_phonon_percent_of_heat_carrying_phonons_scattering": 18, "tunnelling_percent_of_conductivity": 10}, "structure": {"cell": {"a": 5.294, "b": 10.399, "c": 12.845}, "sites": [["Ge", "4c", 0.25, 0, 0.2286], ["Ge", "4d", 0.7267, 0.25, 0.25], ["As", "8e", 0.0739, 0.5784, 0.853], ["Te", "8e", 0.0664, 0.668, 0.3974]], "relaxed_in": "r²SCAN+rVV10", "starting_structure": "a guess, made by putting other elements into another crystal's structure, and relaxing or resizing it with learned potentials"}, "ground_state": {"method": "r²SCAN+rVV10", "program": "dft", "energy_above_hull_meV_per_atom": 13, "magnetic_order": "none"}, "notes_on_the_results": {"notes": ["The conductivity would be 23% higher without four-phonon scattering, and 1% lower in the relaxation-time approximation.", "Our own correction for the longest sound waves, which phono3py's mesh samples poorly, gives 12% of the conductivity.", "The grains' walls are taken to scatter every phonon. The conductivity in grains includes 0.11 W/(m K) of tunnelling, which was calculated again with the walls' scattering added to the modes' widths. The values by axis within one grain include tunnelling.", "Tunnelling isn't calculated again for the mean values without four-phonon scattering and with one isotope of each element, but is held at 0.11 W/(m K).", "By the fitted force constants, the lowest optical mode at Γ is 18 cm⁻¹, moving the atoms mostly along b, with 45% of its kinetic energy on Te, 28% on As and 27% on Ge (14% on Ge2 and 13% on Ge1); and the lowest mode of the waves that double the cell, at q = (0, 0, 1/2), is 10 cm⁻¹, moving the atoms mostly along b, with 43% of its kinetic energy on Te, 29% on As and 28% on Ge (14% on Ge1 and 14% on Ge2). Under 40 cm⁻¹ the fit can be off by tens of cm⁻¹, and can hide a weak instability. A mode can be low because its atoms are heavy, so these shares needn't show which atom is held most loosely.", "In its harmonic spectrum, by frozen waves, a mode at Γ or on the zone's boundary is too soft, beside the calculation's noise, to be sure of its frequency or that it's real."]}, "run_times": {"this_property": ["Drawing of randomly displaced supercells: 2 s on 4 vCPUs (AMD EPYC).", "r²SCAN+rVV10 single point, 62 runs: from 10 s (72 atoms, 3 k-points) to 95 s (120 atoms, 2×2×2 k-mesh) on 16 vCPUs, summing to 37 min.", "r²SCAN DFPT permittivity and Born charges with their ground state (24 atoms, 36 k-points, further k-points of its own for the field's response): 1.9 min on 16 vCPUs (AMD EPYC).", "phono3py and FourPhonon, phonon Boltzmann transport with three-phonon scattering and randomly sampled four-phonon processes, after a fit of force constants to given forces (24 atoms, 275 three-phonon q-points): 5.3 min on 16 vCPUs (AMD EPYC).", "Together these used 12 vCPU-hours."]}}